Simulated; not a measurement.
{"formula": "PbPt2O4", "space_group": "P-1", "property": "plasma frequency and Fermi velocity", "method": {"name": "r²SCAN", "program": "The DFT code and BoltzTraP2 26.3.1", "known_error": "In our tests on 28 metals, its plasma frequencies missed the measured ones by 13% in the median and were mostly too high, most of all in the magnets Fe and FeSn, at 1.7 and 2.6 times the measured."}, "notes": ["The sums over the Fermi surface are at 300 K, without spin–orbit coupling. The plasma frequency is Drude's, unscreened. All electrons are taken to have one mean free path λ, which isn't calculated. Correlations that make electrons heavier are left out."], "caution": "Some of these results are doubtful; see the notes after them.", "values": {"plasma_frequency_eV": 2.64, "rms_fermi_velocity_1e5_m_per_s": 3.21, "resistivity_times_mean_free_path_1e-16_ohm_m2": 28.5, "lowest_plasma_frequency_eV": 1.51, "highest_plasma_frequency_eV": 3.95, "resistivity_times_mean_free_path_along_best_axis_1e-16_ohm_m2": 17.5, "resistivity_times_mean_free_path_along_worst_axis_1e-16_ohm_m2": 49.4}, "structure": {"cell": {"a": 5.598, "b": 6.144, "c": 6.684, "alpha": 115.55, "beta": 96.9, "gamma": 109.07}, "sites": [["Pb", "2i", 0.3582, 0.7487, 0.6409], ["Pt", "1a", 0, 0, 0], ["Pt", "1b", 0, 0, 0.5], ["Pt", "1c", 0, 0.5, 0], ["Pt", "1e", 0.5, 0.5, 0], ["O", "2i", 0.0187, 0.36, 0.2233], ["O", "2i", 0.1324, 0.8945, 0.2238], ["O", "2i", 0.3344, 0.3349, 0.6578], ["O", "2i", 0.3731, 0.1563, 0.9962]], "relaxed_in": "r²SCAN", "starting_structure": "a calculated one from the Materials Project"}, "ground_state": {"method": "r²SCAN", "program": "dft", "energy_above_hull_meV_per_atom": 0, "magnetic_order": "none"}, "notes_on_the_results": {"notes": ["The plasma frequency is 3.95 eV at 3° from a, 1.74 at 9° from the normal to the ab plane and 1.51 at 24° from b, with a root mean square of 2.64. On their own k-mesh, these sums have 0.35 states per eV and atom at the Fermi level.", "The resistivity times λ is 17.5 × 10⁻¹⁶ Ω m² at 7° from a, 36.0 at 8° from the normal to the ab plane and 49.4 at 26° from [110], with a harmonic mean of 28.5.", "A check of the slopes at some points suggests that the interpolation makes the plasma frequency about 3% too low.", "The remaining notes are on the crystal's structure and ground state.", "Learned potentials relaxed some other structures of this formula and put them higher, and DFT didn't calculate them, so one may still be lower."]}, "run_times": {"this_property": ["r²SCAN single point with band energies, 22 runs (14 atoms, 252 k-points): from 19 s (bands at 320 k-points) to 60 s (bands at 1,372 k-points) on 16 vCPUs (AMD EPYC), summing to 14 min.", "BoltzTraP2, band interpolation and Boltzmann transport, 3 runs (14 atoms, 4 bands): from 6 s (221 irreducible k-points) to 16 s (1,668 irreducible k-points) on 4 vCPUs (AMD EPYC), summing to 28 s.", "BoltzTraP2, band interpolation and Boltzmann transport, 2 runs (14 atoms, 4 bands): 42 s (4,804 irreducible k-points) and 11 min (13,722 irreducible k-points) on 32 vCPUs (Intel Xeon).", "Together these used 9.7 vCPU-hours."]}}